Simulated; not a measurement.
{"formula": "Rb2NaAlAs2", "space_group": "Ibam", "property": "Bader charges", "method": {"name": "r²SCAN+rVV10, with Bader's analysis of the density", "program": "our DFT code", "known_error": "In our tests on over 100 crystals, our DFT code's and VASP's mean charges of an element differed by 0.01 e in the median, and by about 0.3 e at most, in perchlorates, where our DFT code's match a calculation with all the electrons."}, "notes": ["A Bader charge is not an oxidation state: in a salt it's usually smaller, and in an alloy it also counts how the atoms share the space.", "Our own script averages the atoms' charges, and gives any maximum of the density on a bond between two like atoms of a non-metal or metalloid to those atoms.", "The remaining notes are on the crystal's structure and ground state.", "The gap in r²SCAN+rVV10 is typically 20 to 30% too narrow, by our tests."], "structure": {"cell": {"a": 6.785, "b": 15.429, "c": 6.514}, "sites": [["Rb", "8j", 0.2303, 0.1751, 0], ["Na", "4a", 0, 0, 0.25], ["Al", "4b", 0.5, 0, 0.25], ["As", "8j", 0.2012, 0.4104, 0]], "relaxed_in": "r²SCAN+rVV10", "starting_structure": "a calculated one, made by putting other elements into a structure from the Materials Project or the Crystallography Open Database and relaxing it with the learned potential PET-OMat"}, "values": {"mean_charges_e": {"Rb": 0.72, "Na": 0.79, "Al": 1.93, "As": -2.09}, "mean_basin_volumes_Å3": {"Rb": 30.5, "Na": 9.8, "Al": 8.2, "As": 45.7}}, "ground_state": {"method": "r²SCAN+rVV10", "program": "our DFT code", "energy_above_hull_meV_per_atom": 0, "magnetic_order": "none"}, "run_times": {"this_property": ["Our DFT code, r²SCAN+rVV10 single point with Bader charges (12 atoms, 120 k-points): 57 s on 4 vCPUs (Intel Xeon)."]}}